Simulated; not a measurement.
{"formula": "K3Fe5(PO4)6", "space_group": "C2/c", "property": "altermagnetism and spin splitting", "method": {"name": "r²SCAN+U (U = 2.5 eV on Fe)", "program": "dft", "known_error": "Its classing of a given order agreed with a second analysis for all 137 antiferromagnets in our tests, so it is as sure as the calculated order and structure."}, "notes": ["These values belong to the calculated collinear order, which may well not be the real one, and another order would have others.", "The remaining notes are on the crystal's structure and ground state.", "In our tests on oxides, the gap in r²SCAN with a U missed measured ones by 0.5 eV on average, and was about as often too wide as too narrow.", "r²SCAN+U can choose the wrong magnetic order, or give one to a crystal that really has none."], "caution": "The crystal's structure or ground state is in some doubt; see the notes after the results.", "values": {"is_altermagnet": false, "largest_spin_moment_within_a_sphere_μB": 4.03, "best_other_order_less_best_altermagnet_meV_per_magnetic_atom": -7.0}, "structure": {"cell": {"a": 6.484, "b": 31.124, "c": 10.731, "beta": 90.14}, "sites": [["K", "4e", 0, 0.5596, 0.25], ["K", "8f", 0.1479, 0.1382, 0.5133], ["Fe", "4c", 0.25, 0.25, 0], ["Fe", "4e", 0, 0.307, 0.25], ["Fe", "4e", 0, 0.6895, 0.25], ["Fe", "8f", 0.2468, 0.4501, 0.078], ["P", "4e", 0, 0.2184, 0.25], ["P", "4e", 0, 0.7784, 0.25], ["P", "8f", 0.1463, 0.3511, 0.002], ["P", "8f", 0.2472, 0.4696, 0.3765], ["O", "8f", 0.0043, 0.347, 0.1148], ["O", "8f", 0.013, 0.3529, 0.8826], ["O", "8f", 0.0373, 0.2547, 0.8592], ["O", "8f", 0.0381, 0.2517, 0.1413], ["O", "8f", 0.0552, 0.055, 0.5934], ["O", "8f", 0.0643, 0.4437, 0.4277], ["O", "8f", 0.1881, 0.1941, 0.7246], ["O", "8f", 0.1885, 0.809, 0.7775], ["O", "8f", 0.2066, 0.1874, 0.0024], ["O", "8f", 0.2278, 0.1076, 0.9901], ["O", "8f", 0.2259, 0.4782, 0.2351], ["O", "8f", 0.2489, 0.4848, 0.9336]], "relaxed_in": "r²SCAN+U (U = 2.5 eV on Fe)", "starting_structure": "a measured one from the Crystallography Open Database"}, "ground_state": {"method": "r²SCAN+U", "program": "dft", "energy_above_hull_meV_per_atom": 0, "magnetic_order": "antiferromagnetic"}, "notes_on_the_results": {"notes": ["In the calculated order, spins are opposed in 3/4 of the Fe1–Fe2 pairs at 3.60 Å and in 3/4 of the Fe1–Fe3 pairs at 3.65 Å. An element's sites are numbered as they come in the structure. The real crystal's pattern can be another.", "It isn't an altermagnet, since a translation takes one spin's atoms to the other's, which makes the two spins' bands the same at every k-point. Of the orders that were searched, the best altermagnet lies 7 meV per Fe higher. That compares the best order of each sort on the structure and k-points of the search's rougher runs, and so leaves out what each gains by relaxing.", "The remaining notes are on the crystal's structure and ground state.", "A non-collinear magnetic order, of which none was calculated, is likely to be lower."]}}